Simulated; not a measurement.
{"formula": "TiGeVO6", "space_group": "P4_2nm", "property": "surface energy and band edges", "of": {"face": "(1 0 1)", "terminations": ["O, with V at 0.13 Å, O at 0.22 Å and O at 1.36 Å beneath it as cut", "O, with Ge at 0.15 Å beneath it as cut"]}, "method": {"name": "r²SCAN+U (U = 1.4 eV on Ti and 1 eV on V) on a slab", "program": "dft"}, "notes": ["The cut breaks 9.0 Ge–O (1.89 Å) and 9.0 V–O (1.91 Å) bonds per nm², for the two new faces together.", "The slab's two sides differ, so its energy and stress are their means, and any pair of numbers is in the order of the terminations.", "With a U, the d or f electrons at a face may have several states, and no other was sought.", "The slab is bare and stoichiometric. A learned potential (PET-OMat) chose its cut.", "The remaining notes are on the crystal's structure and ground state.", "r²SCAN+U can choose the wrong magnetic order, or give one to a crystal that really has none.", "A U can give moments to a compound with one d electron that really has none, as it does the metal SrVO₃, and VO₂, whose ions really pair."], "caution": "Some of these results are doubtful; see the notes after them.", "values": {"mean_surface_energy_J_per_m2": null, "ionisation_energy_eV": null, "electron_affinity_eV": null}, "structure": {"cell": {"a": 4.486, "c": 8.824}, "sites": [["Ti", "2a", 0, 0, 0], ["Ge", "2a", 0, 0, 0.3387], ["V", "2a", 0, 0, 0.6708], ["O", "4c", 0.1911, 0.1911, 0.5029], ["O", "4c", 0.1986, 0.1986, 0.1783], ["O", "4c", 0.2018, 0.2018, 0.8404]], "relaxed_in": "r²SCAN+U (U = 1.4 eV on Ti and 1 eV on V)", "starting_structure": "a calculated one from the Alexandria database", "slab": {"atoms": 90, "thickness_A": 20.0, "surface_cell": {"a": 4.49, "b": 9.9, "gamma": 90.0}}}, "ground_state": {"method": "r²SCAN+U", "program": "dft", "energy_above_hull_meV_per_atom": 16, "magnetic_order": "antiferromagnetic"}, "notes_on_the_results": {"notes": ["Those differ slightly, which adds to the error of any difference between the runs, and can by itself fail a check.", "As cut, the slab has an electric field inside, from a polar cut or from charge that passes between its sides, and it wasn't relaxed. Another termination of this face needn't have one. Such a field tilts a slab's levels, and makes its energy depend on its thickness. So its figures are unreliable, and none is given as a value."], "on_the_method": {"known_error": "None applies, since it gives no value."}}, "run_times": {"this_property": ["The learned potential PET-OMat, first guess at the structure, which DFT may not use (18 atoms): 5 s on 4 vCPUs (AMD EPYC).", "The learned potential PET-OMat, screening and relaxations of candidate slabs, 6 runs: from 9 s (at most 96 atoms) to 4.6 min (at most 96 atoms, 10 faces) on 16 vCPUs, summing to 12 min.", "r²SCAN+U relaxation in a fixed cell, 12 runs (spin-polarised): from 32 s (18 atoms, 72 k-points, 6 steps) to 18 min (162 atoms, 9 k-points, cell with vacuum, 7 steps) on 16 vCPUs (Intel Xeon), summing to 60 min.", "r²SCAN+U single point, 4 runs (18 atoms, spin-polarised): from 31 s (72 k-points) to 91 s (105 k-points) on 4 vCPUs (Intel Xeon), summing to 4.0 min.", "r²SCAN+U single point, 15 runs (spin-polarised): from 31 s (18 atoms, 220 k-points) to 2.2 h (90 atoms, 78 k-points, cell with vacuum) on 16 vCPUs (Intel Xeon), summing to 3.3 h.", "r²SCAN+U single point with band energies, 3 runs (spin-polarised, cell with vacuum): from 9.8 min (108 atoms, 20 k-points, bands at 20 k-points) to 17 min (90 atoms, 28 k-points, bands at 35 k-points) on 16 vCPUs, summing to 37 min.", "r²SCAN+U single point with band energies (18 atoms, 75 k-points, bands at 1 k-point, spin-polarised): 45 s on 4 vCPUs (Intel Xeon).", "HSE06 single point with band energies (18 atoms, 75 k-points, bands at 3 k-points, spin-polarised): 57 s on 16 vCPUs (Intel Xeon).", "HSE06 single point, unfinished (72 atoms, 6 k-points, spin-polarised, cell with vacuum): 20 h on 16 vCPUs (Intel Xeon).", "HSE06 single point, unfinished (108 atoms, 4 k-points, spin-polarised, cell with vacuum): 10 h on 32 vCPUs (Intel Xeon).", "HSE06 single point (54 atoms, 8 k-points, spin-polarised, cell with vacuum): 2.6 h on 16 vCPUs (Intel Xeon).", "r²SCAN+U single point (90 atoms, 15 k-points, spin-polarised, cell with vacuum): 73 min on 16 vCPUs (Intel Xeon).", "Together these used 784 vCPU-hours.", "These runs were for 4 cuts of its faces together."]}}